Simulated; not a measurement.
{"formula": "GeSb4S7", "space_group": "P2_1/m", "property": "point defect", "of": {"defect": "Sb vacancy", "site": ["Sb", "2e", 0.8479, 0.25, 0.4515]}, "method": {"name": "HSE06 supercell at one k-point, with the atoms held where r²SCAN+rVV10 left them after a search in PBEsol, and corrected for its size", "program": "VASP 6.6.1, with our DFT code for the band gap and the permittivities, and pydefect 0.10.1 for the correction", "known_error": "This sort of defect wasn't checked systematically, but donors' levels deeper than 0.1 eV were 0.3 eV from measured ones on average, and anion vacancies' 0.5 eV."}, "notes": ["Charges from +1 to −3 were calculated, in a supercell of 72 atoms whose images lie 11.3 Å apart. There, at one mean-value k-point, away from Γ, VASP relaxed 31 defect structures with PBEsol, and then, with r²SCAN+rVV10, the best at each charge that the defect held. A relaxation stops, often at its first step in the second functional, once it is predicted to gain under 4 meV more in the first or 8 meV in the second, and that gain is counted. One that runs out of steps may have up to 50 meV left. The size correction (after Kumagai and Oba) uses a static permittivity of 11 to 90 by axis. Of three sites it is on the one that is lowest at a charge of −3, by 0.28 and 0.86 eV in PBEsol. Its other charges were started only there, and on another site its levels may differ. Of the four sites that Sb has, only three were calculated.", "At a charge of −1 or above, the vacancy's holes can bond the anions around it in many ways. So further starting structures brought those anions together, or moved one towards the empty site. The most promising new structures, if any, were also relaxed in r²SCAN+rVV10, and count where it finds them clearly lower. A still lower one isn't ruled out.", "Only the nearest neighbours are listed, so longer bonds may be left out.", "The remaining notes are on the crystal's structure and ground state.", "The gap in r²SCAN+rVV10 is typically 20 to 30% too narrow, by our tests."], "caution": "Some of these results are doubtful; see the notes after them.", "structure": {"cell": {"a": 11.343, "b": 3.814, "c": 13.97, "beta": 104.97}, "sites": [["Ge", "2e", 0.1377, 0.25, 0.2924], ["Sb", "2e", 0.4245, 0.25, 0.8759], ["Sb", "2e", 0.555, 0.25, 0.613], ["Sb", "2e", 0.8378, 0.25, 0.0272], ["Sb", "2e", 0.8479, 0.25, 0.4515], ["S", "2e", 0.0099, 0.25, 0.6088], ["S", "2e", 0.026, 0.25, 0.8923], ["S", "2e", 0.261, 0.25, 0.4617], ["S", "2e", 0.3926, 0.25, 0.0434], ["S", "2e", 0.5409, 0.25, 0.3172], ["S", "2e", 0.7386, 0.25, 0.7524], ["S", "2e", 0.7467, 0.25, 0.1744]], "relaxed_in": "r²SCAN+rVV10", "starting_structure": "a guess, made by putting other elements into another crystal's structure, and relaxing or resizing it with learned potentials"}, "values": {"host_band_gap_eV": 1.63, "stable_charges": null, "transition_levels": [{"charges": "+1/-1", "above_valence_band_eV": null, "below_conduction_band_eV": null}, {"charges": "-1/-3", "above_valence_band_eV": 0.66, "below_conduction_band_eV": 0.97}]}, "ground_state": {"method": "r²SCAN+rVV10", "program": "our DFT code", "energy_above_hull_meV_per_atom": 25, "magnetic_order": "none"}, "notes_on_the_results": {"notes": ["VASP then ran HSE06 on five of the defect's structures and on the perfect cell, with the atoms held. Those are the states that were stable in r²SCAN or might become so, and the hybrid hasn't tested any other charge. The valence-band top is the perfect cell's highest level, moved by r²SCAN's step from its k-point to the true top, and the gap of 1.6 eV is HSE06's by our DFT code. These values leave out spin–orbit coupling, which narrows the ground state's gap by 0.03 eV.", "As the Fermi level rises through the gap, the defect's charge seems to go from +1 to −1, then −3. (+1/−1) isn't settled: at a charge of 0, its hole might trap itself in so polar a crystal, and no distortion that would trap it was calculated. Whatever that state's energy, the charges +1 and −1 cross 0.62 eV above the valence-band top and 1.00 eV below the conduction-band bottom, so the acceptor level is at least that deep. The charge of +1 may not be stable at all, since the state at a charge of 0 may lie lower. (−1/−3) lies 0.66 eV above the valence-band top and 0.97 eV below the conduction-band bottom. It takes more than one electron at once (negative U), and there the charge −2 lies 0.26 eV higher.", "Counting from the valence-band top, the study from r²SCAN+rVV10's energies, in the same gap, has (+1/−1) unsettled at 0.52 eV; (−1/−3) at 0.54 eV.", "At a charge of −3, its 5 nearest S (at first 2.47 to 2.77 Å away) move by up to 0.3 Å outwards. At a charge of −1, one S atom nearby moves 1.1 Å towards the site, and then has 1 S at 2.08 Å and 1 Sb at 2.52 Å. At a charge of +1, one S atom nearby moves 2.1 Å, into the empty site, and then has 2 S at 2.09 Å.", "These further numbers aren't settled. By HSE06's own states, at +1, 0, −1, −2 and −3, (0/−1) lies 0.40 eV inside the valence band.", "The remaining notes are on the crystal's structure and ground state.", "Learned potentials relaxed some other structures of this formula and put them higher, and DFT didn't calculate them, so one may still be lower."]}, "run_times": {"this_property": ["Our DFT code, r²SCAN single point (24 atoms, 18 k-points): 16 s on 4 vCPUs (AMD EPYC).", "Our DFT code, r²SCAN single point (24 atoms, 72 k-points): 10 s on 16 vCPUs (AMD EPYC).", "Our DFT code, r²SCAN single point with band energies, 3 runs (24 atoms): from 12 s (42 k-points, bands at 4 k-points) to 15 s (18 k-points, bands at 26 k-points) on 16 vCPUs (AMD EPYC), summing to 42 s.", "Our DFT code, HSE06 single point with band energies (24 atoms, 30 k-points, bands at 4 k-points): 5.1 min on 32 vCPUs (AMD EPYC).", "Our DFT code, r²SCAN DFPT Γ-point phonons, permittivity and Born charges with their ground state (24 atoms, 42 k-points, further k-points of its own for the field's response): 3.6 min on 16 vCPUs (AMD EPYC).", "Our DFT code, r²SCAN DFPT Γ-point phonons with their ground state (24 atoms, 160 k-points): 11 min on 16 vCPUs (AMD EPYC).", "pydefect, finite-size charge corrections, 44 runs: 2 to 7 s each on 4 vCPUs, summing to 2.0 min.", "Its runs, timed or not, include those on the perfect crystal, and the semilocal search for the defect's structures."]}}